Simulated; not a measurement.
{"formula": "Ba4CaMn2MoO12", "space_group": "R3m", "property": "electric field gradients and quadrupole couplings", "method": {"name": "r²SCAN+U (U = 1.7 eV on Mn and 2.7 eV on Mo)", "program": "dft", "known_error": "In our tests on 74 crystals, none a known magnet or with a U, 83 quadrupole couplings lay typically 10% from the measured ones, but small ones can be far off, and in four salts with nearly degenerate d orbitals Fe's Mössbauer splittings were mostly 1.6 to 3 times too large."}, "notes": ["The gradients are for atoms at rest. Vzz is the tensor's principal value of largest size. A coupling is the size of eQVzz/h, for the isotope's tabulated quadrupole moment Q (Stone, IAEA, INDC(NDS)-0833, 2021). A site's number counts its element's sites in the structure's order.", "The gradients are those of the magnetic state, whose order, uneven filling of the orbitals or slight distortion can give a site a gradient or an asymmetry that the structure's symmetry forbids. Where it makes a site's atoms differ, the largest is given. An NQR line leaves out the hyperfine field of that order, which would split it.", "The remaining notes are on the crystal's structure and ground state.", "In our tests on oxides, the gap in r²SCAN with a U missed measured ones by 0.5 eV on average, and was about as often too wide as too narrow.", "r²SCAN+U can choose the wrong magnetic order, or give one to a crystal that really has none."], "structure": {"cell": {"a": 5.85, "c": 29.124}, "sites": [["Ba", "3a", 0, 0, 0], ["Ba", "3a", 0, 0, 0.1431], ["Ba", "3a", 0, 0, 0.4052], ["Ba", "3a", 0, 0, 0.5727], ["Ca", "3a", 0, 0, 0.2801], ["Mn", "3a", 0, 0, 0.6873], ["Mn", "3a", 0, 0, 0.7736], ["Mo", "3a", 0, 0, 0.8651], ["O", "9b", 0.1469, 0.8531, 0.7344], ["O", "9b", 0.1581, 0.8419, 0.8947], ["O", "9b", 0.182, 0.818, 0.32], ["O", "9b", 0.1882, 0.8118, 0.4832]], "relaxed_in": "r²SCAN+U (U = 1.7 eV on Mn and 2.7 eV on Mo)", "starting_structure": "a calculated one from the Materials Project"}, "values": {"sites": {"Ba1": {"Vzz_1e21_V_per_m2": 10.6, "asymmetry": 0.0, "isotope": "137Ba", "quadrupole_coupling_size_MHz": 60.4, "highest_NQR_line_MHz": 30.2}, "Ba2": {"Vzz_1e21_V_per_m2": 4.44, "asymmetry": 0.0, "isotope": "137Ba", "quadrupole_coupling_size_MHz": 25.3, "highest_NQR_line_MHz": 12.7}, "Ba3": {"Vzz_1e21_V_per_m2": 6.08, "asymmetry": 0.0, "isotope": "137Ba", "quadrupole_coupling_size_MHz": 34.7, "highest_NQR_line_MHz": 17.3}, "Ba4": {"Vzz_1e21_V_per_m2": -4.1, "asymmetry": 0.0, "isotope": "137Ba", "quadrupole_coupling_size_MHz": 23.4, "highest_NQR_line_MHz": 11.7}, "Ca": {"Vzz_1e21_V_per_m2": -0.27, "asymmetry": 0.0, "isotope": "43Ca", "quadrupole_coupling_size_MHz": 0.269, "highest_NQR_line_MHz": 0.058}, "Mn1": {"Vzz_1e21_V_per_m2": -0.99, "asymmetry": 0.01, "Vzz_axis": "along c", "isotope": "55Mn", "quadrupole_coupling_size_MHz": 7.91, "highest_NQR_line_MHz": 2.37}, "Mn2": {"Vzz_1e21_V_per_m2": -1.41, "asymmetry": 0.01, "Vzz_axis": "along c", "isotope": "55Mn", "quadrupole_coupling_size_MHz": 11.3, "highest_NQR_line_MHz": 3.38}, "Mo": {"Vzz_1e21_V_per_m2": 3.35, "asymmetry": 0.0, "isotope": "95Mo", "quadrupole_coupling_size_MHz": 1.78, "highest_NQR_line_MHz": 0.534}, "O1": {"Vzz_1e21_V_per_m2": -6.35, "asymmetry": 0.45, "isotope": "17O", "quadrupole_coupling_size_MHz": 3.93, "highest_NQR_line_MHz": 1.14}, "O2": {"Vzz_1e21_V_per_m2": -2.08, "asymmetry": 0.02, "isotope": "17O", "quadrupole_coupling_size_MHz": 1.29, "highest_NQR_line_MHz": 0.387}, "O3": {"Vzz_1e21_V_per_m2": 6.12, "asymmetry": 0.02, "isotope": "17O", "quadrupole_coupling_size_MHz": 3.79, "highest_NQR_line_MHz": 1.14}, "O4": {"Vzz_1e21_V_per_m2": -5.18, "asymmetry": 0.75, "isotope": "17O", "quadrupole_coupling_size_MHz": 3.21, "highest_NQR_line_MHz": 0.884}}}, "ground_state": {"method": "r²SCAN+U", "program": "dft", "energy_above_hull_meV_per_atom": 11, "magnetic_order": "antiferromagnetic"}, "notes_on_the_results": {"notes": ["By Löwdin's projections, Mn1's d orbitals hold 5.02 electrons, and dxy + dx²−y² − (dxz + dyz)/2 − dz² is −0.02, with z along the axis of Vzz; Mn2's d orbitals hold 5.04 electrons, and dxy + dx²−y² − (dxz + dyz)/2 − dz² is 0.00, with z along the axis of Vzz. These counts move charge from anions to cations, so they compare only between sites with like neighbours, and to about 0.03 electron. A positive imbalance makes Vzz more positive, but uneven p orbitals, which aren't counted, often outweigh it."]}, "run_times": {"this_property": ["r²SCAN+U single point with electric field gradients (40 atoms, 100 k-points, spin-polarised): 3.6 min on 16 vCPUs (AMD EPYC).", "r²SCAN+U single point (40 atoms, 100 k-points, spin-polarised): 4.4 min on 16 vCPUs (AMD EPYC).", "Together these used 2.1 vCPU-hours."]}}